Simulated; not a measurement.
{"formula": "AgGaTeSe", "space_group": "Cc", "property": "self-trapping of a carrier as a small polaron", "of": {"carrier": "electron"}, "method": {"name": "r²SCAN+rVV10 supercell at one k-point, searched from several distortions in PBEsol, with the carrier's self-interaction avoided by taking its energy from an orbital of the distorted, neutral cell and its forces from a run with a twentieth of it, and corrected for the cell's size", "program": "VASP 6.6.1, with our DFT code for the permittivities, and pydefect 0.10.1 for the correction", "known_error": "In 34 cases in oxides and halides, of which only three were free holes, it agreed with measurement on whether a carrier traps itself."}, "notes": ["A starting distortion around a single atom was calculated for Ga and Ag, and for no other element.", "The values leave out spin–orbit coupling.", "The remaining notes are on the crystal's structure and ground state.", "r²SCAN+rVV10 puts Cu's and Ag's filled d levels too high, so such a compound's gap is typically 0.6 to 1.1 eV too narrow, and can close."], "structure": {"cell": {"a": 8.706, "b": 8.704, "c": 7.113, "beta": 126.12}, "sites": [["Ag", "4a", 0, 0.135, 0], ["Ga", "4a", 0.0229, 0.3848, 0.4991], ["Te", "4a", 0.152, 0.1351, 0.7505], ["Se", "4a", 0.1268, 0.3899, 0.2485]], "relaxed_in": "r²SCAN+rVV10", "starting_structure": "a calculated one from the Open Quantum Materials Database"}, "values": {"trapping_energy_eV": 0.0}, "ground_state": {"method": "r²SCAN+rVV10", "program": "our DFT code", "energy_above_hull_meV_per_atom": 12, "magnetic_order": "none"}, "notes_on_the_results": {"notes": ["The supercell has 48 atoms, and its images lie 11.2 Å apart. In that cell, at one mean-value k-point, away from Γ, VASP relaxed three starting distortions with PBEsol, in which none bound the electron, and then the likeliest of them with r²SCAN+rVV10. In r²SCAN+rVV10, at that k-point, the undistorted cell's lowest empty orbital is 32% on Ga, 29% on Te, 25% on Se and 14% on Ag, counting only what lies within spheres about the atoms, which would miss much of it if it is s-like.", "No self-trapped electron was found. Held on and around one Ga (one with 2 Se and 2 Te neighbours), it costs 0.89 eV more than a free electron at the conduction-band bottom, and is on the verge of spreading out. So the trapping energy is given as 0. A large polaron, wider than the cell, isn't ruled out."]}, "run_times": {"this_property": ["Our DFT code, r²SCAN single point, 2 runs (8 atoms): 15 s (48 k-points) and 31 s (180 k-points) on 4 vCPUs (AMD EPYC).", "Our DFT code, r²SCAN single point with band energies (8 atoms, 5×5×5 k-mesh, bands at 171 k-points): 18 s on 16 vCPUs (AMD EPYC).", "Our DFT code, r²SCAN single point with band energies (8 atoms, 5×5×5 k-mesh, bands at 5 k-points): 20 s on 4 vCPUs (AMD EPYC).", "Our DFT code, r²SCAN DFPT Γ-point phonons, permittivity and Born charges with their ground state (8 atoms, 5×5×5 k-mesh, 294-point k-mesh for the density and further k-points of its own for the field's response): 3.2 min on 16 vCPUs (AMD EPYC).", "pydefect, finite-size charge corrections, 2 runs: 2 to 4 s each on 4 vCPUs (AMD EPYC)."]}}